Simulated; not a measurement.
{"formula": "Ca2P2O7", "space_group": "P2_1/c", "property": "Seebeck coefficient against doping and temperature", "of": {"carriers": "electrons"}, "method": {"name": "Boltzmann equation at a constant relaxation time, on r²SCAN's bands with spin–orbit coupling", "program": "The DFT code and BoltzTraP2 26.3.1", "known_error": "In our only tests with gaps over 1 eV in r²SCAN, on three oxides and TiCoSb, whose gaps reach 2.2 eV, it fell short of all 14 measured coefficients, typically by a third. Our checks add no k-points between the lines that a note describes, so a value can occasionally be off by several times what they show, above all where many bands cross near an edge, as in a supercell."}, "notes": ["Each mass is that of one parabolic band with as many electrons and the same conductivity or Seebeck coefficient.", "The values without an axis are for grains of all orientations side by side. In so low a symmetry the axes are the conductivity's principal ones, which are found anew at each doping and temperature.", "While one sign of carrier conducts, the coefficient depends on how the relaxation time changes with energy, and not on its length. The second set of values has scattering in proportion to the density of states, which in doped crystals missed measurements by more, nearly always falling short, and sometimes had the wrong sign.", "The highest power factor is sought among the dopings of 10¹⁷ to 10²¹ per cm³ that give the coefficient the carriers' own sign, and leave the Fermi level within 0.5 eV of the gap.", "Doping only moves the Fermi level in the static crystal's bands, which is crude at 10²¹ per cm³. Phonon drag and polarons are left out, and whether the crystal can be so doped or so heated isn't calculated.", "The remaining notes are on the crystal's structure and ground state.", "A real form can lie above another if it is made at high pressure or temperature. DFT can also misrank two forms, as r²SCAN puts rutile above anatase, and hcp Co above bcc.", "The gap in r²SCAN is typically 20 to 30% too narrow, by our tests."], "caution": "Some of these results are doubtful; see the notes after them.", "values": {"net_doping_per_cm3": [1e+18, 1e+19, 1e+20, 1e+21], "seebeck_coefficient_microvolt_per_K": {"300 K": [-409, -218, -71, null], "600 K": [-499, -304, -128, null], "900 K": [-552, -355, -170, null]}, "seebeck_coefficient_with_scattering_by_density_of_states_microvolt_per_K": {"300 K": [-365, -177, -46, null], "600 K": [-452, -258, -90, null], "900 K": [-503, -306, -126, null]}, "seebeck_coefficient_by_axis_microvolt_per_K": {"best conducting": {"300 K": [-409, -218, -71, null], "600 K": [-499, -303, -129, null], "900 K": [-554, -357, -172, null]}, "second": {"300 K": [-410, -218, -71, null], "600 K": [-500, -304, -127, null], "900 K": [-552, -355, -170, null]}, "third": {"300 K": [-409, -218, -71, null], "600 K": [-499, -303, -127, null], "900 K": [-551, -354, -168, null]}}, "conductivity_over_relaxation_time_1e18_per_ohm_m_s": {"300 K": [0.053, 0.53, 5.1, null], "600 K": [0.052, 0.52, 5.0, null], "900 K": [0.05, 0.5, 4.9, null]}, "conductivity_over_relaxation_time_by_axis_1e18_per_ohm_m_s": {"best conducting": {"300 K": [0.054, 0.54, 5.2, null], "600 K": [0.052, 0.52, 5.1, null], "900 K": [0.051, 0.51, 5.0, null]}, "second": {"300 K": [0.054, 0.54, 5.2, null], "600 K": [0.052, 0.52, 5.1, null], "900 K": [0.051, 0.51, 4.9, null]}, "third": {"300 K": [0.052, 0.52, 5.0, null], "600 K": [0.051, 0.5, 4.9, null], "900 K": [0.049, 0.49, 4.7, null]}}, "fermi_level_above_the_conduction_band_bottom_eV": {"300 K": [-0.06, 0.01, 0.14, null], "600 K": [-0.17, -0.05, 0.13, null], "900 K": [-0.3, -0.12, 0.1, null]}, "conductivity_mass_in_electron_masses": {"300 K": [0.53, 0.53, 0.55, null], "600 K": [0.54, 0.55, 0.56, null], "900 K": [0.56, 0.56, 0.58, null]}, "seebeck_mass_in_electron_masses": {"300 K": [0.52, 0.52, 0.53, null], "600 K": [0.52, 0.52, 0.53, null], "900 K": [0.53, 0.53, 0.53, null]}, "highest_power_factor_over_relaxation_time_1e10_W_per_m_K2_s": {"300 K": 3.0, "600 K": 8.2, "900 K": 14}, "doping_at_that_power_factor_per_cm3": {"300 K": 3e+19, "600 K": 9e+19, "900 K": 2e+20}, "seebeck_coefficient_at_that_power_factor_microvolt_per_K": {"300 K": -134, "600 K": -135, "900 K": -140}, "gap_of_these_bands_eV": 6.32}, "structure": {"cell": {"a": 5.332, "b": 8.487, "c": 13.751, "beta": 112.95}, "sites": [["Ca", "4e", 0.0204, 0.1859, 0.2643], ["Ca", "4e", 0.3514, 0.1123, 0.5904], ["P", "4e", 0.2996, 0.7353, 0.027], ["P", "4e", 0.4062, 0.5119, 0.6807], ["O", "4e", 0.0746, 0.6579, 0.0522], ["O", "4e", 0.2471, 0.7411, 0.911], ["O", "4e", 0.2503, 0.5994, 0.7358], ["O", "4e", 0.2874, 0.0313, 0.7571], ["O", "4e", 0.3104, 0.1567, 0.163], ["O", "4e", 0.3336, 0.5855, 0.5653], ["O", "4e", 0.432, 0.1456, 0.4153]], "relaxed_in": "r²SCAN", "starting_structure": "a calculated one from the Materials Project"}, "ground_state": {"method": "r²SCAN", "program": "dft", "energy_above_hull_meV_per_atom": 6, "magnetic_order": "none"}, "notes_on_the_results": {"notes": ["The bands have a gap of 6.32 eV, against a gap of 6.32 eV without spin–orbit coupling.", "The sums count the calculated bands' states within 1.2 eV of the band edges, with BoltzTraP2's limit on the Fermi function's argument (fd._FD_XMAX) set to 60. For the second set, our script finds the mean squared velocity at each energy in bins of 0.005 meV, on up to eight randomly shifted k-meshes.", "BoltzTraP2 interpolated the bands from 982 k-points that symmetry leaves distinct, and misses further points near the edges by about 1 meV. The crystal's lattice planes lie up to 12.7 Å apart, so each k-point near a band edge was put on a line of 16 across the zone, at right angles to those planes. As a check, the sums were repeated with lines of half as many, and with a Fourier series that is smoother from one line to the next, each time with other random shifts. That changes the given tables of Seebeck coefficients and conductivities by 4% or less, with a coefficient's size taken as at least 86 μV/K and at most 500.", "A null Seebeck coefficient at one doping is where the Fermi level would lie over 0.5 eV beyond the gap, which wasn't calculated.", "The remaining notes are on the crystal's structure and ground state.", "The crystal lies 6 meV per atom above another structure of this formula, in space group P4_1."]}, "run_times": {"this_property": ["r²SCAN+SOC single point with band energies, 3 runs (44 atoms, 24 k-points): from 91 s (bands at 26 k-points) to 3.1 min (bands at 63 k-points) on 16 vCPUs (Intel Xeon), summing to 7.2 min.", "r²SCAN+SOC single point with band energies, 7 runs (44 atoms, 24 k-points): from 4.4 min to 8.6 min (both of those: bands at 125 k-points) on 16 vCPUs (Intel Xeon), summing to 40 min.", "BoltzTraP2, band interpolation and Boltzmann transport, 3 runs (44 atoms, 29 bands): from 24 s (494 irreducible k-points) to 42 s (982 irreducible k-points) on 4 vCPUs (AMD EPYC), summing to 98 s.", "Together these used 13 vCPU-hours."]}}